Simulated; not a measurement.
{"formula": "Pb2HgO2Cl2", "space_group": "C2/m", "property": "lattice thermal conductivity", "of": {"temperature_K": 600}, "method": {"name": "the phonons' Boltzmann equation with three-phonon, four-phonon and isotope scattering, and wave-like tunnelling between branches, on forces from r²SCAN+rVV10", "program": "The DFT code, phono3py 4.13 and FourPhonon 1.3, with our own scripts for the force constants", "known_error": "In our tests near 300 K, some in PBEsol, crystals that were too anharmonic for this method or had imaginary modes came out at 0.3 to 4 times the measured value."}, "notes": ["The crystal is taken as perfectly ordered, and any mixing of its elements on one kind of site, as in a solid solution, would usually lower the conductivity, and greatly if their masses differ widely.", "Wavevectors q are in the reciprocal axes of the conventional cell.", "The vibrations are calculated without spin–orbit coupling, which can shift them with such heavy atoms.", "The remaining notes are on the crystal's structure and ground state.", "The gap in r²SCAN+rVV10 is typically 20 to 30% too narrow, by our tests.", "With spin–orbit coupling a gap in r²SCAN+rVV10 is usually too narrow, so it needn't be nearer the real one than the gap without."], "caution": "Some of these results are doubtful; see the notes after them.", "structure": {"cell": {"a": 11.723, "b": 3.907, "c": 7.841, "beta": 123.06}, "sites": [["Pb", "4i", 0.18, 0, 0.753], ["Hg", "2a", 0, 0, 0], ["O", "4i", 0.1933, 0, 0.0653], ["Cl", "4i", 0.4314, 0, 0.662]], "relaxed_in": "r²SCAN+rVV10", "starting_structure": "a calculated one from the Materials Project"}, "values": {"conductivity_W_per_m_K": null}, "ground_state": {"method": "r²SCAN+rVV10", "program": "dft", "energy_above_hull_meV_per_atom": 0, "magnetic_order": "none"}, "notes_on_the_results": {"notes": ["The conductivity isn't settled, since at 600 K the calculated widths of its phonons are on average 15.3% of their frequencies, counting none as over 100%, and we trust this perturbation theory only up to 8%. Without four-phonon scattering, whose calculated rates are unsure once they are so high, the mean width would be 7.7%. The fitted force constants give no imaginary phonon.", "Much of the heat would pass by tunnelling between modes, which this method overestimates in a crystal of weakly bound layers, chains or molecules. The solution itself came to 0.56 W/(m K), as a mean over directions. That and the figures below may be far off, and count as no values. In our tests, crystals that were too anharmonic mostly came out at 0.4 to 0.9 times their measured conductivities, but CuI at 4 times. The force constants were fitted to the forces in 206 randomly displaced supercells, with Born charges found by perturbation theory with r²SCAN.", "By direction, the solution came to 0.72 W/(m K) along a, 0.61 along b and 0.48 along c, and its principal values are 0.37, 0.61 and 0.72. The lowest lies 1° from the normal to a and b. The lowest isn't settled, since much of it is tunnelling between modes, which this method overestimates across weakly bound layers or chains.", "The heat capacity is 1.88 MJ/(m³ K). In displacements as large as classical thermal motion's, the cubic forces are 28% of the harmonic ones. The strongest bonds set that figure, which says little of a loosely held atom. Over all the modes, most of which carry little heat, the phonons' widths are on average 15.3% of their frequencies, and would be 7.7% without four-phonon scattering. Four-phonon collisions make 37% of the scattering of those that carry the heat.", "Half of the heat is carried by phonons below 36 cm⁻¹, and nine tenths below 316, in a spectrum that reaches 601 and whose widest gap runs from 419 to 516. Half is carried by free paths of over 1.9 nm, in modes that hold 2.9% of the heat capacity. Half is carried by phonons that are faster than 1.3 km/s, and half by those that live longer than 1.6 ps. These medians follow whichever modes still carry the heat, so more scattering can raise them.", "By frequency, in steps of 50 cm⁻¹ from zero, the shares of the heat are 61, 17, 5, 1, 0, 4, 4 and 4%, with 4% above 400. By branch, counted from the lowest at each wavevector, the first 6 carry 16, 25, 21, 3, 3 and 4%, and the other 15 together 28%.", "These are the 8 modes with the largest shares of the heat on this mesh of 1,530 wavevectors, each with its number of equivalent wavevectors, its frequency, speed and lifetime, and their joint share: branch 3 at q = (0, 1/17, 0), ×2, 15 cm⁻¹, 2.9 km/s, 18 ps, 2.5%; branch 2 at q = (1/5, 0, 0), ×2, 9 cm⁻¹, 1.8 km/s, 33 ps, 2.1%; branch 2 at q = (0, 1/17, 1/9), ×4, 10 cm⁻¹, 1.3 km/s, 30 ps, 1.8%; branch 3 at q = (0, 0, 1/9), ×2, 15 cm⁻¹, 2.5 km/s, 13 ps, 1.6%; branch 3 at q = (1/5, 1/17, −1/9), ×4, 23 cm⁻¹, 2.8 km/s, 4.6 ps, 1.2%; branch 3 at q = (0, 1/17, 1/9), ×4, 21 cm⁻¹, 2.6 km/s, 5.6 ps, 1.2%; branch 3 at q = (1/5, 1/17, 0), ×4, 24 cm⁻¹, 2.8 km/s, 4.4 ps, 1.1%; branch 2 at q = (1/5, 0, −1/9), ×2, 9 cm⁻¹, 1.5 km/s, 22 ps, 1.0%. The modes nearest Γ also stand for the longer waves that the mesh misses, so their shares, and those of the lowest frequencies, depend on the mesh. The four-phonon rates are sampled at random, so the lifetime and share of a mode that is scattered mostly that way can be far off.", "It would be 42% higher without four-phonon scattering, the same with one isotope of each element, and the same by relaxation times, which treat every collision as resisting the flow. Tunnelling between modes gives 40% of it, or 0.23 W/(m K), which is left out of the shares of the heat above. Our own correction for the longest sound waves, which phono3py's mesh samples poorly, gives 5% of the conductivity. In grains of 100 nm, whose walls scatter every phonon, it is 0.54 W/(m K), or 96% as much. That includes 0.23 W/(m K) of tunnelling, which was calculated again with the walls' scattering added to the modes' widths. Of the heat in those grains, tunnelling aside, half is carried below 39 cm⁻¹ and nine tenths below 323, and the lowest three branches carry 59%. Tunnelling isn't calculated again for the mean values without four-phonon scattering and with one isotope of each element, but is held at 0.23 W/(m K).", "By the fitted force constants, the lowest optical mode at Γ is 51 cm⁻¹, moving the atoms mostly along a, with 81% of its kinetic energy on Cl and 11% on Pb; and the lowest mode of the waves that double the cell, at q = (0, 0, 1/2), is 19 cm⁻¹, moving the atoms mostly along a, with 64% of its kinetic energy on Pb and 30% on Hg. Under 40 cm⁻¹ the fit can be off by tens of cm⁻¹, and can hide a weak instability. A mode can be low because its atoms are heavy, so these shares needn't show which atom is held most loosely.", "At 600 K its phonons are strongly damped. Heat then also shifts their frequencies, which is left out, and can change the value by a third or more.", "A separate calculation of its harmonic spectrum, by frozen waves, found no imaginary mode at its own wavevectors."]}, "run_times": {"this_property": ["Drawing of randomly displaced supercells: 1 s on 4 vCPUs (Intel Xeon).", "r²SCAN+rVV10 single point, 158 runs: from 8 s (21 atoms, 2×2×2 k-mesh) to 20 s (28 atoms, 2×2×2 k-mesh) on 4 vCPUs (AMD EPYC), summing to 35 min.", "r²SCAN+rVV10 single point, 52 runs (35 atoms): from 7 s (2×2×2 k-mesh) to 12 s (8 k-points) on 16 vCPUs (AMD EPYC), summing to 8.2 min.", "r²SCAN DFPT permittivity and Born charges with their ground state (7 atoms, 108 k-points, further k-points of its own for the field's response): 12 s on 16 vCPUs (AMD EPYC).", "phono3py and FourPhonon, phonon Boltzmann transport with three-phonon scattering and randomly sampled four-phonon processes, after a fit of force constants to given forces (7 atoms, 1,530 three-phonon q-points): 6.5 min on 16 vCPUs (AMD EPYC).", "Together these used 6.3 vCPU-hours."]}}